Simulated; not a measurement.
{"formula": "Ba3SrSi2O8", "space_group": "P-3m1", "property": "infrared spectrum", "method": {"name": "r²SCAN, from the harmonic vibrations at Γ and the Born charges", "program": "dft", "known_error": "In our tests of r²SCAN on 200 measured infrared and Raman lines of 41 crystals, half of the frequencies were within 1.6% and nine in ten within 7%, soft ones worst, but no intensity was compared with a measurement."}, "notes": ["By symmetry, the optical modes are 5A1g + 6Eg, seen in Raman spectra alone; 6A2u + 7Eu, seen in infrared spectra alone; and A1u + A2g, seen in neither.", "Only a few kinds of bond are examined in naming a mode's motion, so it may also stretch others.", "The lines are at their harmonic, transverse frequencies, and a negative one is imaginary. Stability away from Γ wasn't calculated. Intensities are areas, averaged over directions and for a mole of the formula as it's written. A relative one has the largest as 100, and is null where symmetry forbids the line. Brackets give the direction of the field that is absorbed. Only the main shares of the kinetic energy are given.", "The remaining notes are on the crystal's structure and ground state.", "The gap in r²SCAN is typically 20 to 30% too narrow, by our tests."], "caution": "Some of these results are doubtful; see the notes after them.", "values": {"infrared_active_lines": 13, "strongest_line_cm-1": null, "as_calculated_for_the_unstable_structure": {"strongest_line_cm-1": 864, "its_intensity_km_per_mol": 3392, "total_intensity_km_per_mol": 9508, "highest_polar_longitudinal_frequency_cm-1": 1054, "lines": [{"frequency_cm-1": -51, "symmetry": "Eu (⊥ c)", "relative_intensity": 4, "raman_active": false, "kinetic_energy": "O 48%, Ba 47%"}, {"frequency_cm-1": 75, "symmetry": "Eg", "relative_intensity": null, "raman_active": true, "kinetic_energy": "O 49%, Ba 46%"}, {"frequency_cm-1": 85, "symmetry": "A2g", "relative_intensity": null, "raman_active": false, "kinetic_energy": "O 100%", "motion": "turns SiO₄ groups"}, {"frequency_cm-1": 102, "symmetry": "Eg", "relative_intensity": null, "raman_active": true, "kinetic_energy": "Ba 54%, O 45%"}, {"frequency_cm-1": 102, "symmetry": "Eu (⊥ c)", "relative_intensity": 1, "raman_active": false, "kinetic_energy": "O 56%, Ba 42%", "motion": "turns SiO₄ groups"}, {"frequency_cm-1": 106, "symmetry": "A1u", "relative_intensity": null, "raman_active": false, "kinetic_energy": "O 100%", "motion": "turns SiO₄ groups"}, {"frequency_cm-1": 106, "symmetry": "A1g", "relative_intensity": null, "raman_active": true, "kinetic_energy": "Ba 96%"}, {"frequency_cm-1": 109, "symmetry": "A2u (∥ c)", "relative_intensity": 0, "raman_active": false, "kinetic_energy": "Ba 92%"}, {"frequency_cm-1": 110, "symmetry": "Eu (⊥ c)", "relative_intensity": 28, "raman_active": false, "kinetic_energy": "Ba 48%, O 35%"}, {"frequency_cm-1": 153, "symmetry": "A2u (∥ c)", "relative_intensity": 13, "raman_active": false, "kinetic_energy": "Ba 39%, Sr 27%, O 27%"}, {"frequency_cm-1": 180, "symmetry": "Eg", "relative_intensity": null, "raman_active": true, "kinetic_energy": "O 81%, Si 19%", "motion": "shifts SiO₄ groups"}, {"frequency_cm-1": 189, "symmetry": "Eu (⊥ c)", "relative_intensity": 23, "raman_active": false, "kinetic_energy": "Sr 74%, O 22%"}, {"frequency_cm-1": 231, "symmetry": "A2u (∥ c)", "relative_intensity": 22, "raman_active": false, "kinetic_energy": "Sr 54%, O 32%"}, {"frequency_cm-1": 241, "symmetry": "A1g", "relative_intensity": null, "raman_active": true, "kinetic_energy": "O 70%, Si 28%", "motion": "shifts SiO₄ groups"}, {"frequency_cm-1": 335, "symmetry": "Eu (⊥ c)", "relative_intensity": 2, "raman_active": false, "kinetic_energy": "O 98%", "motion": "bends SiO₄ groups"}, {"frequency_cm-1": 344, "symmetry": "Eg", "relative_intensity": null, "raman_active": true, "kinetic_energy": "O 100%", "motion": "bends SiO₄ groups"}, {"frequency_cm-1": 489, "symmetry": "Eu (⊥ c)", "relative_intensity": 13, "raman_active": false, "kinetic_energy": "O 63%, Si 36%", "motion": "bends SiO₄ groups"}, {"frequency_cm-1": 494, "symmetry": "A2u (∥ c)", "relative_intensity": 6, "raman_active": false, "kinetic_energy": "O 64%, Si 35%", "motion": "bends SiO₄ groups"}, {"frequency_cm-1": 500, "symmetry": "Eg", "relative_intensity": null, "raman_active": true, "kinetic_energy": "O 67%, Si 33%", "motion": "bends SiO₄ groups"}, {"frequency_cm-1": 532, "symmetry": "A1g", "relative_intensity": null, "raman_active": true, "kinetic_energy": "O 73%, Si 25%", "motion": "bends SiO₄ groups"}, {"frequency_cm-1": 850, "symmetry": "A2u (∥ c)", "relative_intensity": 5, "raman_active": false, "kinetic_energy": "O 96%", "motion": "stretches Si–O symmetrically"}, {"frequency_cm-1": 864, "symmetry": "Eu (⊥ c)", "relative_intensity": 100, "raman_active": false, "kinetic_energy": "O 58%, Si 42%", "motion": "stretches Si–O antisymmetrically"}, {"frequency_cm-1": 867, "symmetry": "A1g", "relative_intensity": null, "raman_active": true, "kinetic_energy": "O 100%", "motion": "stretches Si–O symmetrically"}, {"frequency_cm-1": 868, "symmetry": "Eg", "relative_intensity": null, "raman_active": true, "kinetic_energy": "O 59%, Si 41%", "motion": "stretches Si–O antisymmetrically"}, {"frequency_cm-1": 969, "symmetry": "A1g", "relative_intensity": null, "raman_active": true, "kinetic_energy": "O 56%, Si 44%", "motion": "stretches Si–O antisymmetrically"}, {"frequency_cm-1": 974, "symmetry": "A2u (∥ c)", "relative_intensity": 63, "raman_active": false, "kinetic_energy": "O 61%, Si 39%", "motion": "stretches Si–O antisymmetrically"}]}}, "structure": {"cell": {"a": 5.871, "c": 7.515}, "sites": [["Ba", "1a", 0, 0, 0], ["Ba", "2d", "1/3", "2/3", 0.3234], ["Sr", "1b", 0, 0, 0.5], ["Si", "2d", "1/3", "2/3", 0.7869], ["O", "2d", "1/3", "2/3", 1.0009], ["O", "6i", 0.1833, 0.8167, 0.7046]], "relaxed_in": "r²SCAN", "starting_structure": "a calculated one, made by putting other elements into a structure from the Materials Project or the Crystallography Open Database and relaxing it with the learned potential PET-OMat"}, "ground_state": {"method": "r²SCAN", "program": "dft", "energy_above_hull_meV_per_atom": 43, "magnetic_order": "none"}, "notes_on_the_results": {"notes": ["No line or strength counts as a value, since the structure is unstable.", "The Born charges, as means over directions and each element's atoms, are 2.71 for Ba, 2.63 for Sr, 3.03 for Si and −2.10 for O. A line's dipole needn't follow from the mean Born charges, since their principal values run from −3.23 to −1.47 for O.", "An imaginary frequency means that in r²SCAN the crystal would distort along that vibration. Moving the atoms along the vibration at 51i cm⁻¹ would lower the space group to Cm or C2, or further, depending on how its components are combined."]}, "run_times": {"this_property": ["r²SCAN DFPT Γ-point phonons, permittivity and Born charges with their ground state (14 atoms, 48 k-points, further k-points of its own for the field's response): 19 s on 16 vCPUs (AMD EPYC)."]}}